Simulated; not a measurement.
{"formula": "Sm2O3", "space_group": "C2/m", "property": "lattice thermal conductivity", "of": {"temperature_K": 300}, "method": {"name": "the phonons' Boltzmann equation with three-phonon, four-phonon and isotope scattering, and wave-like tunnelling between branches, on forces from r²SCAN", "program": "Our DFT code, phono3py 4.13 and FourPhonon 1.3, with our own scripts for the force constants", "known_error": "In our tests near 300 K, some in PBEsol, crystals that were too anharmonic for this method or had imaginary modes came out at 0.3 to 4 times the measured value."}, "notes": ["An element's sites are numbered in the order in which the structure lists them.", "Wavevectors q are in the reciprocal axes of the conventional cell.", "Our tests of these vibrations against measurement had no crystal with a partly filled 4f shell in the core.", "The remaining notes are on the crystal's structure and ground state.", "A real form can lie above another if it is made at high pressure or temperature. DFT can also misrank two forms, as r²SCAN puts rutile above anatase, and hcp Co above bcc.", "Sm is calculated as trivalent, with its 4f electrons held in the core, so their moment and levels are left out. Its PAW file is pslibrary's, regenerated with an added f projector that was set by agreement with VASP.", "Sm's empty 4f level may really lie below the conduction band, and narrow the gap.", "The gap in r²SCAN is usually too narrow, unless a real 4f level lies inside it."], "caution": "Some of these results are doubtful; see the notes after them.", "structure": {"cell": {"a": 14.229, "b": 3.614, "c": 8.856, "beta": 99.91}, "sites": [["Sm", "4i", 0.1348, 0, 0.4879], ["Sm", "4i", 0.1904, 0, 0.1377], ["Sm", "4i", 0.4663, 0, 0.188], ["O", "2a", 0, 0, 0], ["O", "4i", 0.027, 0, 0.6558], ["O", "4i", 0.2964, 0, 0.3743], ["O", "4i", 0.3248, 0, 0.0279], ["O", "4i", 0.3712, 0, 0.7155]], "relaxed_in": "r²SCAN", "starting_structure": "a measured one from the Crystallography Open Database"}, "values": {"conductivity_W_per_m_K": null}, "ground_state": {"method": "r²SCAN", "program": "our DFT code", "energy_above_hull_meV_per_atom": 14, "magnetic_order_without_4f_moments": "none"}, "notes_on_the_results": {"notes": ["The conductivity isn't settled, since at 300 K the calculated widths of its phonons are on average 9.7% of their frequencies, and we trust this perturbation theory only up to 8%. The fitted force constants give no imaginary phonon.", "The solution itself came to 1.89 W/(m K), as a mean over directions. That and the figures below may be far off, and count as no values. In our tests, crystals that were too anharmonic mostly came out at 0.4 to 0.9 times their measured conductivities, but CuI at 4 times. The force constants were fitted to the forces in 92 randomly displaced supercells, with Born charges found by perturbation theory in our DFT code with r²SCAN.", "By direction, the solution came to 1.99 W/(m K) along a, 2.06 along b and 1.58 along c.", "The heat capacity is 2.31 MJ/(m³ K). In displacements as large as classical thermal motion's, the cubic forces are 15% of the harmonic ones. The strongest bonds set that figure, which says little of a loosely held atom. Over all the modes, most of which carry little heat, the phonons' widths are on average 9.7% of their frequencies. Four-phonon collisions make 22% of the scattering of those that carry the heat.", "Half of the heat is carried by phonons below 56 cm⁻¹, and nine tenths below 283, in a spectrum that reaches 603. Half is carried by free paths of over 6.8 nm, in modes that hold 0.90% of the heat capacity. Half is carried by phonons that are faster than 2.6 km/s, and half by those that live longer than 2.3 ps. These medians follow whichever modes still carry the heat, so more scattering can raise them.", "By frequency, in steps of 50 cm⁻¹ from zero, the shares of the heat are 47, 17, 14, 9, 2, 1, 2, 2 and 2%, with 3% above 450. By branch, counted from the lowest at each wavevector, the first 6 carry 13, 31, 9, 4, 2 and 2%, and the other 39 together 38%.", "These are the 8 modes with the largest shares of the heat on this mesh of 450 wavevectors, each with its number of equivalent wavevectors, its frequency, speed and lifetime, and their joint share: branch 2 at q = (1/3, 0, 0), ×2, 26 cm⁻¹, 3.2 km/s, 74 ps, 9.2%; branch 2 at q = (0, 0, 1/5), ×2, 22 cm⁻¹, 3.0 km/s, 44 ps, 4.7%; branch 2 at q = (0, 1/15, 0), ×2, 20 cm⁻¹, 3.1 km/s, 32 ps, 2.8%; branch 1 at q = (0, 1/15, 1/5), ×4, 29 cm⁻¹, 2.9 km/s, 16 ps, 2.4%; branch 3 at q = (0, 1/15, 0), ×2, 35 cm⁻¹, 5.6 km/s, 8.2 ps, 2.2%; branch 2 at q = (0, 1/15, 1/5), ×4, 32 cm⁻¹, 3.3 km/s, 10 ps, 2.0%; branch 2 at q = (1/3, 1/15, 0), ×4, 27 cm⁻¹, 2.8 km/s, 13 ps, 1.9%; branch 2 at q = (1/3, 1/15, −1/5), ×4, 40 cm⁻¹, 3.2 km/s, 8.0 ps, 1.5%. The modes nearest Γ also stand for the longer waves that the mesh misses, so their shares, and those of the lowest frequencies, depend on the mesh. The four-phonon rates are sampled at random, so the lifetime and share of a mode that is scattered mostly that way can be far off.", "It would be 34% higher without four-phonon scattering, the same with one isotope of each element, and 1% higher by relaxation times. Tunnelling between modes gives 28% of it, or 0.53 W/(m K), which is left out of the shares of the heat above. Our own correction for the longest sound waves, which phono3py's mesh samples poorly, gives 12% of the conductivity. In grains of 100 nm, whose walls scatter every phonon, it is 1.60 W/(m K), or 85% as much. That includes 0.53 W/(m K) of tunnelling, which was calculated again with the walls' scattering added to the modes' widths. Of the heat in those grains, tunnelling aside, half is carried below 88 cm⁻¹ and nine tenths below 337, and the lowest three branches carry 42%. With tunnelling, the conductivity within such a grain is 1.54 W/(m K) along a, 1.87 along b and 1.38 along c. Tunnelling isn't calculated again for the mean values without four-phonon scattering and with one isotope of each element, but is held at 0.53 W/(m K).", "By the fitted force constants, the lowest optical mode at Γ is 64 cm⁻¹, with 71% of its kinetic energy on Sm (51% on Sm3 and 13% on Sm1) and 29% on O (23% on O3); and the lowest mode of the waves that double the cell, at q = (1/2, 1/2, 1/2), is 35 cm⁻¹, with 86% of its kinetic energy on Sm (76% on Sm3) and 14% on O (10% on O3). Under 40 cm⁻¹ the fit can be off by tens of cm⁻¹, and can hide a weak instability. A mode can be low because its atoms are heavy, so these shares needn't show which atom is held most loosely.", "At 300 K its phonons are strongly damped. Heat then also shifts their frequencies, which is left out, and can change the value by a third or more. The 4f levels of Sm, which scatter phonons and hold heat in a real crystal, are left out.", "A separate calculation of its harmonic spectrum, by frozen waves, found no imaginary mode at its own wavevectors.", "The remaining notes are on the crystal's structure and ground state.", "The crystal lies 14 meV per atom above another structure of this formula, a measured one (COD 1537836) in space group Ia-3."]}, "run_times": {"this_property": ["Drawing of randomly displaced supercells: 2 s on 4 vCPUs (AMD EPYC).", "Our DFT code, r²SCAN single point, 68 runs: from 8 s (75 atoms, 4 k-points) to 23 s (75 atoms, 8 k-points) on 16 vCPUs (AMD EPYC), summing to 15 min.", "Our DFT code, r²SCAN single point, 28 runs: from 21 s (45 atoms, 8 k-points) to 28 s (45 atoms, 2×2×2 k-mesh) on 4 vCPUs (AMD EPYC), summing to 11 min.", "Our DFT code, r²SCAN DFPT permittivity and Born charges with their ground state (15 atoms, 60 k-points, 80-point k-mesh for the field's response in a reduced basis, 192-point k-mesh for the sum of the electric susceptibility): 90 s on 16 vCPUs (AMD EPYC).", "phono3py and FourPhonon, phonon Boltzmann transport with three-phonon scattering and randomly sampled four-phonon processes, after a fit of force constants to given forces (15 atoms, 450 three-phonon q-points): 4.0 min on 16 vCPUs (AMD EPYC).", "Together these used 6.3 vCPU-hours."]}}